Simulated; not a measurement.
{"title": "Infrared bands before and after a step.", "sort": "elimination from an adsorbed fragment", "process": "epitaxy on Si from the vapour, or its doping, pretreatment or contamination", "equation": "GeH₃* → GeH* + H₂(g)", "surface": "Each dangling bond bears H, except at the reacting site. The site is two bonded surface atoms (Si and Si), of which the first bears GeH₃ and the second H. In the equation, * marks a group on the surface.", "series": [{"what_changes": "the reaction", "here": "GeH₃* → GeH* + H₂(g), at two bonded surface atoms (Si–GeH₃ and Si–H)"}, {"series": "elimination from an adsorbed fragment, as the face changes (reaction: GeH₃* → GeH* + H₂(g); crystal: Si; cover of the other sites: H)", "what_changes": "the face"}, {"what_changes": "the crystal", "here": "Si, at two bonded surface atoms (Si–GeH₃ and Si–H)"}, {"what_changes": "the site's atoms", "here": "at two bonded surface atoms (Si–GeH₃ and Si–H)"}], "method": {"structures": "The slab has 5 atomic layers, and was built at the bulk's r²SCAN+rVV10 lattice constants. Its lowest layer is held, as is the underside's ending of H. The top's reconstruction and cover were chosen, and weren't tested against others. A learned potential (or in a few steps a rule) proposed the step's product, and r²SCAN+rVV10 in our DFT code relaxed it and the surface before the step. Lower forms may exist. The periodic cell is 11.53 by 10.87 Å at 90°, with about 10 Å of vacuum along z. For this record each method relaxed all but the 24 held atoms again, in that same cell, by our quasi-Newton optimiser on VASP's forces, to 0.015 eV/Å unless a doubt says otherwise.", "dft": "Plane-wave PAW DFT in VASP 6.6.1, with a cutoff of 520 eV, a 2×2 mesh of k-points shifted from Γ by 0.5 and 0.5 of a step, Gaussian smearing of 0.02 eV, a dipole correction, and no spin unless a note says so. A value is r²SCAN+rVV10's unless it names another method.", "vibrations": "Each method's force constants are from central differences of its forces, at ±0.03 Å, or ±0.015 Å for an H on C, N, O, F or another H. Only the atoms whose positions are listed move: the added and the reacting groups, some other groups whose bond to H the step stretches, shortens or turns, and some of the atoms that hold them. The others are held in place, and atoms that a translation of the slab relates share their constants.", "bands": "A band gathers nearby modes with one assignment, and gives their summed intensity and their mean wavenumber, weighted by the intensities of r²SCAN+rVV10's modes. Another method's modes, and those with every moving H replaced by D, are matched by overlap, and left out where that is poor. Modes under 300 cm⁻¹ aren't given, nor the slab's own, nor most that are dark because like groups move out of phase. A band's coupling is the kinetic energy that the held neighbours would have as free masses, as a share of its own. It's stated from 4%, where the band is less sure, and the band is left out from 8%, or from 30% for a ligand's own motion. Some that are given still lie among the slab's own phonons, and would mix with them.", "assignments": "Our code makes the assignments, by each bond's share of the potential energy and the bends' kinetic energies. Shares are rough for bends, and for bonds in a ring or a bridge, so a name with a share under half is unsure too. “On” lists a group's bonded neighbours, and a dash says nothing of a bond's order. Symmetric and antisymmetric compare a bridge's bonds to like atoms, and otherwise the like bonds of the atom that is named first. A force constant is the Cartesian one between the bond's two atoms, along the bond, and not a valence one.", "intensities": "An intensity is the usual double-harmonic one, per mole of cells, for only the named directions of the field. The normal one is from the slope of the whole cell's dipole, so it includes the slab's screening, and is that for a field in the vacuum. That slope is found from the forces in fields of ±0.1 V/Å. The in-plane one sums both directions, from PBEsol's Born charges by perturbation theory, with no dipole correction. These are rough on so few k-points, and what their sum misses zero by is taken off the slab's own heavy atoms. ", "anharmonicity": "“With anharmonicity” is an estimate for stretches of H, which takes each bond as a Morse oscillator whose exponent is from DFT's forces at ±0.06 Å, with one exponent for all of a carbon's H. It's rough for hydrogen-bonded groups."}, "known_errors": ["Against 31 measured bands of groups on semiconductors, r²SCAN+rVV10's wavenumbers (with anharmonicity for stretches of H, and otherwise harmonic) are a median 0.6% off, or 12 cm⁻¹, with 12 too high. 30 are within 6%, and the worst is 7% off. Of 23 differences of 20 cm⁻¹ or more between like bands, 23 have the right sign, and their median error is 30%. That passed our marks, which were a median of 2.5%, nine in ten within 6%, four signs in five, and differences to 50%.", "Intensities weren't checked on surfaces. In 21 measured bands of 8 small gases, r²SCAN+rVV10's are a median 18% off, and lie between 0.7 and 1.6 times the measured ones, which are themselves unsure by 10 to 20%.", "On 10 structures, letting one more shell of atoms move moved the bands above 1200 cm⁻¹ by a median of under 0.1% (at most 0.9%), and moved or split the lower ones by a median 0.7% (at most 7.4%). The former's intensities of over 10 km/mol changed by a median of under 1% (at most 87%).", "On 10 structures, a cutoff of 800 eV with finer grids (or on a metal a finer k-mesh and semicore shells) moved the bands above 1200 cm⁻¹ by a median 0.4% (at most 0.9%), and moved or split the lower ones by a median 0.2% (at most 2.1%). The former's intensities of over 10 km/mol changed by a median 3% (at most 25%).", "Wavenumbers are unscaled, and are for this one structure at rest, with its periodic images moving in phase. Overtones, Fermi resonances, line widths, temperature, other conformers and sites, and coupling to groups that are held are all left out."], "before_the_step": {"moving_atoms": "GeSi₃H₅", "modes_given": "14 of 27", "bands": [{"assignment": "Ge–H stretch of GeH₃ on Si", "at": "Ge84", "share_percent": 56, "mixed_with": "Si–H stretch of SiH on three Si (44%)", "modes": 1, "harmonic_per_cm": {"r²SCAN+rVV10": 2177, "PBEsol": 2105}, "with_anharmonicity_per_cm": 2099, "harmonic_with_D_per_cm": 1560, "normal_intensity_km_per_mol": {"r²SCAN+rVV10": 7.1, "PBEsol": 1.9}, "in_plane_intensity_km_per_mol": {"PBEsol": 55}, "bond_Å": {"r²SCAN+rVV10": 1.524, "rev-vdW-DF2": 1.536, "PBEsol": 1.533}, "force_constant_eV_per_Å2": 16.2}, {"assignment": "Si–H stretch of SiH on three Si", "at": "Si8 Si9", "share_percent": 78, "mixed_with": "Ge–H stretch of GeH₃ on Si (22%)", "modes": 2, "harmonic_per_cm": {"r²SCAN+rVV10": 2155, "PBEsol": 2087}, "range_per_cm": [2155, 2163], "with_anharmonicity_per_cm": 2077, "harmonic_with_D_per_cm": 1540, "bond_Å": {"r²SCAN+rVV10": 1.492, "rev-vdW-DF2": 1.505, "PBEsol": 1.507}, "force_constant_eV_per_Å2": 16.0}, {"assignment": "antisymmetric Ge–H stretch of GeH₃ on Si", "at": "Ge84", "modes": 1, "harmonic_per_cm": {"r²SCAN+rVV10": 2126, "rev-vdW-DF2": 2050, "PBEsol": 2070}, "with_anharmonicity_per_cm": 2048, "harmonic_with_D_per_cm": 1516, "normal_intensity_km_per_mol": {"r²SCAN+rVV10": 0.0, "rev-vdW-DF2": 0.0, "PBEsol": 0.0}, "in_plane_intensity_km_per_mol": {"PBEsol": 170}, "bond_Å": {"r²SCAN+rVV10": 1.533, "rev-vdW-DF2": 1.545, "PBEsol": 1.539}, "force_constant_eV_per_Å2": 15.4}, {"assignment": "symmetric Ge–H stretch of GeH₃ on Si", "at": "Ge84", "modes": 1, "harmonic_per_cm": {"r²SCAN+rVV10": 2112, "rev-vdW-DF2": 2032, "PBEsol": 2052}, "with_anharmonicity_per_cm": 2034, "harmonic_with_D_per_cm": 1498, "normal_intensity_km_per_mol": {"r²SCAN+rVV10": 44, "rev-vdW-DF2": 42, "PBEsol": 38}, "in_plane_intensity_km_per_mol": {"PBEsol": 0.4}, "bond_Å": {"r²SCAN+rVV10": 1.532, "rev-vdW-DF2": 1.544, "PBEsol": 1.539}, "force_constant_eV_per_Å2": 15.5}, {"assignment": "antisymmetric deformation of GeH₃ on Si", "at": "Ge84", "modes": 2, "harmonic_per_cm": {"r²SCAN+rVV10": 878, "rev-vdW-DF2": 846, "PBEsol": 837}, "range_per_cm": [876, 883], "harmonic_with_D_per_cm": 624, "normal_intensity_km_per_mol": {"r²SCAN+rVV10": 1.7, "rev-vdW-DF2": 1.9, "PBEsol": 1.6}}, {"assignment": "umbrella of GeH₃ on Si", "at": "Ge84", "modes": 1, "harmonic_per_cm": {"r²SCAN+rVV10": 784, "rev-vdW-DF2": 757, "PBEsol": 741}, "harmonic_with_D_per_cm": 562}, {"assignment": "bend of SiH on three Si", "at": "Si8 Si9", "modes": 4, "harmonic_per_cm": {"r²SCAN+rVV10": 635, "rev-vdW-DF2": 611, "PBEsol": 593}, "range_per_cm": [611, 654], "harmonic_with_D_per_cm": 472, "normal_intensity_km_per_mol": {"r²SCAN+rVV10": 1.4, "rev-vdW-DF2": 1.2, "PBEsol": 1.0}}, {"assignment": "rock of GeH₃ on Si", "at": "Ge84", "share_percent": 79, "mixed_with": "motion of the slab's own bonds (19%)", "modes": 2, "harmonic_per_cm": {"r²SCAN+rVV10": 481, "rev-vdW-DF2": 465, "PBEsol": 456}, "range_per_cm": [476, 483], "normal_intensity_km_per_mol": {"r²SCAN+rVV10": 1.6, "rev-vdW-DF2": 1.7, "PBEsol": 1.4}}], "strongest_left_out_for_their_coupling": ["Si–Ge stretch of GeH₃ on Si"], "agreement": "PBEsol's wavenumbers lie a mean 4.2% below r²SCAN+rVV10's, and it agrees on the order of 8 of 8 pairs of bands 20 to 200 cm⁻¹ apart. rev-vdW-DF2's wavenumbers lie a mean 3.6% below r²SCAN+rVV10's, and it agrees on the order of 3 of 3 pairs of bands 20 to 200 cm⁻¹ apart.", "positions_Å": "Si5 5.77 2.70 13.65; Si8 3.82 6.82 13.61; Si9 7.71 6.82 13.62; H78 3.75 5.95 14.82; H79 7.78 5.95 14.82; Ge84 5.77 3.67 15.83; H85 5.76 5.20 15.90; H86 4.53 3.16 16.58; H87 7.01 3.17 16.57"}, "after_the_step": {"moving_atoms": "GeSi₂H₃", "modes_given": "8 of 18", "bands": [{"assignment": "Si–H stretch of SiH on three Si", "at": "Si9", "modes": 1, "harmonic_per_cm": {"r²SCAN+rVV10": 2183, "rev-vdW-DF2": 2109, "PBEsol": 2103}, "with_anharmonicity_per_cm": 2104, "harmonic_with_D_per_cm": 1570, "bond_Å": {"r²SCAN+rVV10": 1.487, "rev-vdW-DF2": 1.5, "PBEsol": 1.504}, "force_constant_eV_per_Å2": 16.3}, {"assignment": "Ge–H stretch of GeH on Si", "at": "Ge84", "modes": 1, "harmonic_per_cm": {"r²SCAN+rVV10": 1950, "rev-vdW-DF2": 1855, "PBEsol": 1864}, "with_anharmonicity_per_cm": 1875, "harmonic_with_D_per_cm": 1388, "normal_intensity_km_per_mol": {"r²SCAN+rVV10": 3.4, "rev-vdW-DF2": 3.3, "PBEsol": 2.0}, "in_plane_intensity_km_per_mol": {"PBEsol": 360}, "bond_Å": {"r²SCAN+rVV10": 1.578, "rev-vdW-DF2": 1.597, "PBEsol": 1.592}, "force_constant_eV_per_Å2": 13.2}, {"assignment": "antisymmetric stretch of H on Ge and Si", "at": "H78", "modes": 1, "harmonic_per_cm": {"r²SCAN+rVV10": 1498, "rev-vdW-DF2": 1466, "PBEsol": 1442}, "harmonic_with_D_per_cm": 1060}, {"assignment": "bend of H on Ge and Si", "at": "H78", "modes": 1, "harmonic_per_cm": {"r²SCAN+rVV10": 809, "rev-vdW-DF2": 766, "PBEsol": 832}, "harmonic_with_D_per_cm": 573}, {"assignment": "bend of H on Ge and Si", "at": "H78", "share_percent": 46, "mixed_with": "bend of SiH on three Si (45%)", "modes": 1, "harmonic_per_cm": {"r²SCAN+rVV10": 644, "rev-vdW-DF2": 618, "PBEsol": 606}, "harmonic_with_D_per_cm": 470, "normal_intensity_km_per_mol": {"r²SCAN+rVV10": 0.3, "rev-vdW-DF2": 0.5, "PBEsol": 0.0}}, {"assignment": "bend of SiH on three Si", "at": "Si9", "share_percent": 70, "mixed_with": "bend of H on Ge and Si (20%)", "modes": 2, "harmonic_per_cm": {"r²SCAN+rVV10": 630, "rev-vdW-DF2": 602, "PBEsol": 580}, "range_per_cm": [603, 635], "harmonic_with_D_per_cm": 455, "normal_intensity_km_per_mol": {"r²SCAN+rVV10": 1.2, "rev-vdW-DF2": 1.1, "PBEsol": 1.1}}, {"assignment": "bend of GeH on Si", "at": "Ge84", "modes": 1, "harmonic_per_cm": {"r²SCAN+rVV10": 542, "rev-vdW-DF2": 518, "PBEsol": 507}, "harmonic_with_D_per_cm": 414, "normal_intensity_km_per_mol": {"r²SCAN+rVV10": 1.3, "rev-vdW-DF2": 1.6, "PBEsol": 0.9}}], "strongest_left_out_for_their_coupling": ["torsion of GeH on Si"], "agreement": "rev-vdW-DF2's wavenumbers lie a mean 4.1% below r²SCAN+rVV10's, and it agrees on the order of 4 of 4 pairs of bands 20 to 200 cm⁻¹ apart. PBEsol's wavenumbers lie a mean 4.2% below r²SCAN+rVV10's, and it agrees on the order of 4 of 4 pairs of bands 20 to 200 cm⁻¹ apart.", "positions_Å": "Si5 5.65 2.86 13.71; Si9 7.77 6.81 13.60; H78 3.93 5.68 14.75; H79 7.87 5.96 14.82; Ge84 4.88 4.29 15.62; H87 6.17 5.20 15.68"}, "difference_spectrum": {"about": "r²SCAN+rVV10's harmonic spectrum of the moving groups alone, after the step less before, for a field along the normal, with Gaussian lines 20 cm⁻¹ wide at half height. These are its largest peaks above 950 cm⁻¹ that come from the bands given, each as the km/mol of one line of the same height. A band that only shifts makes a loss beside a gain, though one of the two can be too low or too weak to be listed. Gases aren't included. Nor are any groups that were held, whose intensities can change by as much or more, as an adsorbate screens or turns them.", "peaks": [{"per_cm": 2156, "mostly": "Si–H stretch of SiH on three Si"}, {"per_cm": 2112, "loss": 44, "mostly": "symmetric Ge–H stretch of GeH₃ on Si"}, {"per_cm": 1950, "mostly": "Ge–H stretch of GeH on Si"}, {"per_cm": 1498, "mostly": "antisymmetric stretch of H on Ge and Si"}], "held_groups": "By PBEsol's forces in fields of ±0.1 V/Å, and with each bond as a local mode, the held bonds' stretches' summed normal intensity goes from 54 to 51 km/mol for 9 Si–H."}, "run_times": ["r²SCAN+rVV10 relaxation in VASP, after a rough warm-up in PBEsol, 2 runs (85 to 87 atoms): 458 to 459 s each on 32 vCPUs (AMD EPYC).", "r²SCAN+rVV10 force constants and dipole derivatives by finite differences in VASP, after a rough warm-up in PBEsol, 5 runs (85 to 87 atoms): 935 to 4,125 s each on 32 vCPUs (AMD EPYC).", "r²SCAN+rVV10 forces in two fields along the normal in VASP, after a rough warm-up in PBEsol, 2 runs (85 to 87 atoms): 409 to 670 s each on 32 vCPUs (AMD EPYC, Intel Xeon).", "rev-vdW-DF2 relaxation in VASP, after a rough warm-up in PBEsol, 2 runs (85 to 87 atoms): 559 to 839 s each on 16 vCPUs (AMD EPYC, Intel Xeon).", "rev-vdW-DF2 force constants and dipole derivatives by finite differences in VASP, after a rough warm-up in PBEsol, 3 runs (85 to 87 atoms): 4,751 to 6,295 s each on 16 vCPUs (AMD EPYC, Intel Xeon).", "rev-vdW-DF2 forces in two fields along the normal in VASP, after a rough warm-up in PBEsol, 2 runs (85 to 87 atoms): 496 to 598 s each on 16 vCPUs (AMD EPYC).", "PBEsol relaxation in VASP, after a rough warm-up in PBEsol, 2 runs (85 to 87 atoms): 379 to 485 s each on 16 vCPUs (AMD EPYC, Intel Xeon).", "PBEsol force constants and dipole derivatives by finite differences in VASP, after a rough warm-up in PBEsol, 3 runs (85 to 87 atoms): 2,248 to 2,908 s each on 16 vCPUs (AMD EPYC).", "PBEsol Born charges by perturbation theory in VASP, after a rough warm-up in PBEsol, 2 runs (85 to 87 atoms): 1,206 to 1,690 s each on 16 vCPUs (AMD EPYC, Intel Xeon).", "PBEsol forces in two fields along the normal in VASP, after a rough warm-up in PBEsol, 2 runs (85 to 87 atoms): 349 to 355 s each on 16 vCPUs (AMD EPYC, Intel Xeon)."]}